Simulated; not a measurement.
{"formula": "Ba3Ti2O7", "space_group": "Fmm2", "property": "point defect", "of": {"defect": "Al on Ti's site"}, "method": {"name": "HSE06 supercell at one k-point, with the atoms held where r²SCAN left them after a search in PBEsol, and corrected for its size", "program": "VASP 6.6.1, with our DFT code for the band gap and the permittivities, and pydefect 0.10.1 for the correction", "known_error": "Only two deep acceptors' levels were checked, which were 0.06 and 0.13 eV deeper than measured; it binds localised holes less deeply than our study in r²SCAN, by up to 2 eV in the widest gaps."}, "notes": ["Charges from +3 to −1 were calculated, in a supercell of 108 atoms whose images lie 12.1 Å apart. There, at one mean-value k-point, away from Γ, VASP relaxed 13 defect structures with PBEsol, and then, with r²SCAN, the best at each charge that the defect held. A relaxation stops, often at its first step in the second functional, once it is predicted to gain under 4 meV more in the first or 8 meV in the second, and that gain is counted. One that runs out of steps may have up to 50 meV left. The size correction (after Kumagai and Oba) uses a static permittivity of 27 to 50 by axis.", "This Al has no valence electron left to give once the defect's charge is −1, so at +1 the further holes are on the host's atoms, some of which may have formed a new bond. Only the nearest neighbours are listed, so longer bonds may be left out.", "In such a compound of Ti, HSE06's gap may be too wide as well as too narrow, and the levels' depths err with it.", "The remaining notes are on the crystal's structure and ground state.", "The gap in r²SCAN is typically 20 to 30% too narrow, by our tests."], "caution": "Some of these results are doubtful; see the notes after them.", "values": {"host_band_gap_eV": 3.87, "stable_charges": null, "transition_levels": [{"charges": "+2/+1", "above_valence_band_eV": null, "below_conduction_band_eV": null}, {"charges": "+1/0", "above_valence_band_eV": null, "below_conduction_band_eV": null}, {"charges": "0/-1", "above_valence_band_eV": 0.8, "below_conduction_band_eV": 3.07}]}, "structure": {"cell": {"a": 5.697, "b": 21.234, "c": 5.714}, "sites": [["Ba", "4a", 0, 0, 0], ["Ba", "8c", 0, 0.1835, 0.0014], ["Ti", "8c", 0, 0.095, 0.4882], ["O", "4a", 0, 0, 0.5147], ["O", "8c", 0, 0.1861, 0.5142], ["O", "16e", 0.245, 0.0945, 0.2659]], "relaxed_in": "r²SCAN", "starting_structure": "a calculated one from the Materials Project"}, "ground_state": {"method": "r²SCAN", "program": "our DFT code", "energy_above_hull_meV_per_atom": 5, "magnetic_order": "none"}, "notes_on_the_results": {"notes": ["VASP then ran HSE06 on five of the defect's structures and on the perfect cell, with the atoms held. Those are the states that were stable in r²SCAN or might become so, and the hybrid hasn't tested any other charge. The valence-band top is the perfect cell's highest level, moved by r²SCAN's step from its k-point to the true top, and the gap of 3.9 eV is HSE06's by our DFT code.", "The study in r²SCAN has these doubts. The closed shell at a charge of +1 came out unstable beside a stable open one, from whose structure it wasn't started. So a lower form or spin of it may have been missed, and its energy and levels aren't settled. By this method a hole also traps itself in the perfect crystal, by 0.47 eV, so no more than the rest of its depth binds it to the defect. The hybrid ran only on its structures, so a level beside a charge of +1 isn't settled here either.", "As the Fermi level rises through the gap, the defect's charge seems to go from +2 to +1, then 0, then −1. (+2/+1) isn't settled, and came out 0.24 eV above the valence-band top and 3.63 eV below the conduction-band bottom. (+1/0) isn't settled, and came out 0.74 eV above the valence-band top and 3.13 eV below the conduction-band bottom. (0/−1) lies 0.80 eV above the valence-band top and 3.07 eV below the conduction-band bottom.", "Counting from the valence-band top, the study from r²SCAN's energies, in the same gap, has (+2/0) unsettled at 0.49 eV; (0/−1) at 0.94 eV. That study's energy at a charge of 0 isn't plain r²SCAN's, whose self-interaction tends to spread a carrier. The trapped hole's energy is taken from its orbital, as calculated in the same structure without that carrier. Not all of that study's levels are settled.", "At a charge of −1, it has 6 O at 1.92 to 2.07 Å, where Ti had 6 O at 1.89 to 2.15 Å. At a charge of 0, with one unpaired electron and 87% of the atoms' spin on two O, it has 6 O at 1.89 to 2.12 Å, where Ti had 6 O at 1.89 to 2.15 Å. At a charge of +1, it has 6 O at 1.82 to 2.10 Å, where Ti had 6 O at 1.89 to 2.15 Å, and lies 0.4 Å off the site. At a charge of +2, with one unpaired electron and 44% of the atoms' spin on one O, it has 6 O at 1.81 to 1.99 Å, where Ti had 6 O at 1.89 to 2.15 Å, and lies 0.4 Å off the site.", "At a charge of +2, HSE06 leaves a force of 1.1 eV/Å, net of any in the perfect cell, on an atom, so that state might gain up to some tenths of an eV by relaxing. With self-interaction taken out, the study in r²SCAN traps a hole 0.94 eV from the valence-band top, at a charge of 0. Methods can differ by half an eV or more on such a carrier, even on one structure.", "That near the valence-band top, and at so high a charge, (+2/+1) may not lie in the gap at all, given the error of the correction for the cell's size."]}, "run_times": {"this_property": ["Our DFT code, r²SCAN single point (12 atoms, 64 k-points): 15 s on 4 vCPUs (Intel Xeon Platinum 8375C).", "Our DFT code, HSE06 single point with band energies (12 atoms, 64 k-points, bands at 2 k-points): 19 min on 16 vCPUs (AMD EPYC).", "Our DFT code, r²SCAN single point with band energies (12 atoms, 135 k-points, bands at 4 k-points): 16 s on 4 vCPUs (AMD EPYC).", "Our DFT code, r²SCAN DFPT Γ-point phonons, permittivity and Born charges with their ground state (12 atoms, 96 k-points, further k-points of its own for the field's response): 36 s on 16 vCPUs (AMD EPYC).", "pydefect, finite-size charge corrections, 26 runs: 2 to 4 s each on 4 vCPUs, summing to 65 s.", "Its runs, timed or not, include those on the perfect crystal, and the semilocal search for the defect's structures."]}}